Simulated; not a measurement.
{"formula": "KLi4Ag3F12", "space_group": "Im-3", "property": "plasma frequency and Fermi velocity", "method": {"name": "r²SCAN", "program": "The DFT code and BoltzTraP2 26.3.1", "known_error": "In our tests on 28 metals, its plasma frequencies missed the measured ones by 13% in the median and were mostly too high, most of all in the magnets Fe and FeSn, at 1.7 and 2.6 times the measured."}, "notes": ["BoltzTraP2 interpolated the bands from 148 irreducible k-points. The sums over the Fermi surface are at 300 K, without spin–orbit coupling. The plasma frequency is Drude's, unscreened. All electrons are taken to have one mean free path λ, which isn't calculated. Correlations that make electrons heavier are left out.", "These are the figures of the magnetic order that is given, and can change much with that order.", "The remaining notes are on the crystal's structure and ground state.", "Without a U, r²SCAN can turn an insulating oxide or halide with moments into a metal.", "r²SCAN can give a metal moments that are too large, or that the real one lacks, and can choose the wrong order."], "caution": "Some of these results are doubtful; see the notes after them.", "structure": {"cell": {"a": 7.651}, "sites": [["K", "2a", 0, 0, 0], ["Li", "8c", 0.25, 0.25, 0.25], ["Ag", "6b", 0, 0.5, 0.5], ["F", "24g", 0, 0.186, 0.3081]], "relaxed_in": "r²SCAN", "starting_structure": "a calculated one from the Alexandria database"}, "values": {"plasma_frequency_eV": 0.11, "rms_fermi_velocity_1e5_m_per_s": 0.07, "resistivity_times_mean_free_path_1e-16_ohm_m2": 275, "spin_polarisation_of_current_percent": 100}, "ground_state": {"method": "r²SCAN", "program": "dft", "energy_above_hull_meV_per_atom": 0, "magnetic_order": "ferromagnetic", "kind_of_order_is_decided_in_this_method": false}, "notes_on_the_results": {"notes": ["The mean plasma frequency is 0.11 eV for the majority spin and 0.00 eV for the minority spin, which add in squares. In these sums the two spins have 1.27 and 0.00 states per eV and atom. With one relaxation time, the current's spin polarisation is 100%, in favour of the majority spin.", "A plasma frequency under 0.2 eV may be mostly the k-mesh's noise.", "The remaining notes are on the crystal's structure and ground state.", "The magnetic order is undecided, since the lowest states are too close to rank with confidence.", "The ground state's Fermi level lies less than 0.1 eV above a gap of about 1.0 eV, with 2 electrons between them for every 20 atoms, and less than 0.1 eV below a gap of about 0.9 eV, with 1 hole between them for every 20 atoms."]}, "run_times": {"this_property": ["r²SCAN single point with band energies, 5 runs (20 atoms, 8×8×8 k-mesh, spin-polarised): from 16 s (bands at 24 k-points) to 1.7 min (bands at 320 k-points) on 16 vCPUs, summing to 4.2 min.", "BoltzTraP2, band interpolation and Boltzmann transport, 3 runs (20 atoms, 3 bands): from 2 s (24 irreducible k-points) to 3 s (148 irreducible k-points) on 4 vCPUs (Intel Xeon), summing to 7 s.", "Together these used 67 vCPU-minutes."]}}